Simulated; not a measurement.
{"material": "amorphous Sn₆₂Ga₂₀Hf₁₀Si₈ oxide", "nominal_atomic_percent": {"Ga": 6.9, "Hf": 3.45, "O": 65.52, "Si": 2.76, "Sn": 21.38}, "how_its_cells_were_made": "The learned potential PET-MAD-S 1.6 cooled 6 melts of about 100 atoms (starting temperature 3200 to 3800 K) at 70 to 84 K/ps, with its pressure corrected to DFT's, to 45% of their starting temperature, and then to 300 K in a few ps. VASP, in r²SCAN+rVV10 without spin, then relaxed each glass's atoms and volume at 0 K. Springs kept the hot anions from pairing. So fast a quench leaves more disorder than a real glass has, and the composition may really crystallise or unmix.", "cell": "Number 6 of 6. One cell's values scatter about the glass's.", "atoms_in_the_cell": {"Ga": 8, "Hf": 4, "O": 66, "Si": 2, "Sn": 21}, "structure": {"method": "A learned potential's quench, last relaxed in r²SCAN+rVV10 by our DFT code.", "cubic_cell_side_angstrom": 10.77, "positions_angstrom": {"Ga": [[4.81, 3.34, 6.9], [10.09, 10.62, 2.95], [5.95, 1.94, 9.46], [0.12, 1.42, 0.53], [6.04, 8.92, 2.14], [10.09, 4.5, 1.63], [9.31, 8.64, 4.77], [6.64, 3.84, 4.2]], "Hf": [[3.62, 6.9, 6.92], [6.18, 6.91, 4.51], [2.32, 2.51, 8.6], [9.45, 5.43, 5.04]], "O": [[7.97, 8.33, 0.34], [5.76, 5.2, 3.29], [9.31, 6.15, 6.99], [3.62, 9.01, 7.56], [9.02, 5.74, 0.62], [9.68, 1.0, 7.04], [0.43, 3.03, 1.82], [9.8, 5.79, 2.98], [8.79, 9.66, 8.82], [2.19, 8.09, 10.3], [3.31, 9.66, 1.78], [6.24, 6.12, 0.07], [2.39, 0.1, 5.2], [6.17, 1.0, 0.29], [2.89, 4.34, 9.64], [2.58, 7.9, 5.42], [3.63, 5.18, 1.24], [10.32, 7.44, 9.44], [2.03, 6.37, 7.92], [7.43, 1.71, 8.38], [1.6, 2.15, 10.43], [10.58, 8.14, 1.12], [2.96, 3.35, 6.64], [0.48, 4.74, 5.2], [5.39, 9.09, 0.43], [6.14, 9.84, 8.04], [5.44, 4.84, 7.83], [7.49, 7.2, 8.44], [8.37, 3.29, 1.32], [5.88, 3.62, 10.31], [5.48, 7.88, 6.32], [9.08, 1.34, 3.27], [4.22, 5.82, 5.25], [4.51, 2.17, 8.33], [4.59, 7.0, 9.02], [8.86, 3.56, 6.59], [6.91, 7.37, 2.57], [6.45, 2.37, 3.03], [1.54, 8.76, 3.3], [3.84, 2.41, 1.06], [5.56, 2.77, 5.36], [10.31, 10.23, 4.79], [1.99, 6.25, 3.37], [5.02, 10.35, 5.62], [9.61, 1.96, 10.09], [4.25, 0.6, 3.21], [9.09, 9.01, 2.99], [3.44, 0.08, 9.93], [8.17, 7.14, 4.7], [0.82, 0.23, 1.95], [10.74, 7.36, 4.96], [1.8, 0.69, 7.86], [0.59, 9.15, 7.49], [4.85, 8.36, 3.58], [6.96, 5.25, 5.61], [0.63, 3.31, 8.03], [8.52, 3.78, 4.13], [2.83, 3.55, 3.45], [8.5, 9.09, 6.39], [7.52, 0.86, 5.53], [8.31, 4.35, 9.02], [6.74, 10.53, 2.77], [0.87, 5.13, 0.43], [9.17, 0.18, 1.03], [0.64, 10.22, 10.29], [0.42, 1.91, 5.18]], "Si": [[1.46, 7.44, 4.31], [5.09, 9.37, 6.9]], "Sn": [[6.29, 7.96, 9.86], [9.52, 2.74, 8.33], [7.66, 1.39, 1.74], [3.74, 5.31, 3.28], [1.76, 3.33, 5.08], [1.22, 6.37, 9.71], [7.88, 0.02, 7.39], [4.61, 5.21, 10.02], [9.14, 2.1, 5.14], [7.54, 4.57, 0.08], [2.15, 9.72, 8.9], [9.58, 9.37, 10.57], [8.84, 7.28, 1.96], [9.51, 8.0, 7.75], [0.73, 0.06, 6.25], [5.85, 0.93, 4.33], [2.26, 3.59, 0.97], [3.33, 9.71, 3.97], [1.51, 9.18, 1.23], [7.45, 5.37, 7.53], [4.23, 0.5, 0.96]]}}, "density": {"method": "The volume that VASP's r²SCAN+rVV10 gave after the learned potential's quench.", "known_error": "It was 4% from the measured density (root mean square) in 45 oxide glasses and dense films.", "g_per_cm3": 6.48}, "thermal_conductivity": {"method": "Calculated by the harmonic theory of Allen and Feldman, in r²SCAN+rVV10 without spin, by our plane-wave PAW DFT code. That relaxed the cell's atoms again at its volume, to 0.003 eV/Å, and found its force constants by perturbation theory, at 500 eV and Γ. They were interpolated to 4×4×4 wavevectors, with the long-ranged forces of the Born charges. A mode's diffusivity sums its couplings to the others by the heat flux, and we gave that sum's delta function a Gaussian's standard deviation of 1.1 meV, which is four spacings of the lower half of the modes. The modes have Bose–Einstein statistics, and the structure is frozen at every temperature. Anharmonicity, the long free paths of sound waves, any electrons' heat and a film's interfaces are left out.", "known_error": "It usually reads low, and it failed its check on films. For about 55 bulk oxide glasses at room temperature, it gave a median 0.8 of the measured value, and 0.65 to 1.1 for eight in ten. About a quarter of those were measured as diffusivities, which we multiplied by our own heat capacities. For 19 oxide and nitride films the median was 0.8 too, but that range was 0.5 to 1.6, and it predicted the changes between one laboratory's films no better than assuming none. In–Zn and In–Ga–Zn oxides read 0.45 to 0.75, and no oxide of Hf or Zr could be checked. Other temperatures are nearly unchecked, and the cold values can be much lower still, as Si₃N₄'s was at 100 K.", "cautions": ["Some of these results are doubtful; see the notes after them."], "at_300_k_w_per_m_k": 0.755, "along_x_y_and_z_at_300_k_w_per_m_k": [0.755, 0.736, 0.773], "by_temperature_w_per_m_k": {"100 K": 0.409, "150 K": 0.546, "200 K": 0.641, "250 K": 0.707, "300 K": 0.755, "400 K": 0.814, "500 K": 0.847, "600 K": 0.866}, "notes_on_the_results": {"cautions": ["In this cell, some interpolated modes away from Γ are imaginary, and are left out."]}}, "dielectric_response": {"method": "Perturbation theory in r²SCAN+rVV10 by our DFT code, on a shifted 2×2×2 mesh, with the ions' part from the harmonic modes at Γ. One soft mode can dominate that part in a cell.", "known_error": "These weren't themselves checked against measurements. In 356 oxide cells both constants were a median 2% above those of a method in VASP, whose static constant erred by about 25% against measured oxides. That one was 1.6 to 1.8 times too high for five of nine films with much La or Zr, and only 0.4 to 0.6 of the four highest measured constants, those of Nb₂O₅, SrTa₂O₆, LaLuO₃ and a bismuth borate.", "electronic_dielectric_constant": 4.08, "static_dielectric_constant": 15.6, "mean_born_charges_e": {"Ga": 3.07, "Hf": 4.97, "O": -2.09, "Si": 3.42, "Sn": 4.11}}, "run_times": ["r²SCAN+rVV10 relaxation, perturbation theory with a field and Allen–Feldman sums in our DFT code (101 atoms): 667 s on 16 vCPUs (AMD EPYC)."]}